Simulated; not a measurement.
{"formula": "HfSiSe", "space_group": "P4/nmm", "property": "vacancy", "of": {"defect": "Hf vacancy", "charge": 0}, "method": {"name": "r²SCAN supercell, relaxed in a fixed cell", "program": "dft", "known_error": "In 25 pure metals the vacancy's energy was 0.3 eV from the measured one on average and up to 1.1 eV off; no alloy or metallic compound was checked, and of magnetic compounds only two oxides, whose O vacancies were 0.3 and 0.9 eV too high."}, "notes": ["It is in a supercell of 48 atoms that repeats every 10.0 Å.", "Its cell was run without spin, so no moment was looked for.", "In the compound the chemical potential of Hf is at most its element's, and wherever it is lower, the vacancy costs less by as much.", "The values leave out spin–orbit coupling."], "caution": "The crystal's structure or ground state is in some doubt; see the notes after the results.", "values": {"formation_energy_with_its_atom_put_in_its_element_eV": 4.29, "the_same_with_no_atom_moved_eV": 4.62, "element_as": "hcp Hf (space group P6_3/mmc)", "change_of_net_moment_muB": null}, "structure": {"origin_choice": 2, "cell": {"a": 3.528, "c": 9.292}, "sites": [["Hf", "2c", 0.25, 0.25, 0.2292], ["Si", "2a", 0.75, 0.25, 0], ["Se", "2c", 0.25, 0.25, 0.6479]], "relaxed_in": "r²SCAN", "starting_structure": "a measured one from the Crystallography Open Database"}, "ground_state": {"method": "r²SCAN", "program": "dft", "energy_above_hull_meV_per_atom": 0, "magnetic_order": "none"}, "notes_on_the_results": {"notes": ["Relaxing moves the nearest atoms: 4 Se by 0.03 Å outwards; 4 Si by 0.02 Å inwards.", "A learned potential (PET-OMat) gave DFT its first guess, and found no other low minimum by pushing the atoms around this vacancy.", "The remaining notes are on the crystal's structure and ground state.", "Its volume ends 6% larger and its cell's c ends 12% longer than in the measured structure from which it began, which is beyond the usual error."]}, "run_times": {"this_property": ["The learned potential PET-OMat, relaxations of a supercell with a vacancy (47 atoms, 1 defect position): 20 s on 16 vCPUs (Intel Xeon).", "r²SCAN relaxation in a fixed cell, 2 runs (16 k-points, 5 steps): 21 s (47 atoms) and 25 s (48 atoms) on 16 vCPUs (AMD EPYC).", "r²SCAN single point, 3 runs: from 7 s (6 atoms, 128 k-points) to 49 s (47 atoms, 16 k-points) on 4 vCPUs (AMD EPYC), summing to 74 s.", "r²SCAN single point (47 atoms, 144 k-points): 73 s on 16 vCPUs (AMD EPYC).", "Together these used 42 vCPU-minutes.", "Its runs, timed or not, include those on the perfect crystal, but not any shared ones behind its element's energy."]}}